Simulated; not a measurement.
{"formula": "Ti2FeCoSb2", "space_group": "P-4m2", "property": "magnetic ground state among collinear orders", "method": {"name": "r²SCAN", "program": "dft", "known_error": "On metals of V to Ni other than oxides and halides in our tests, it told rightly whether a magnet has a net moment or is an antiferromagnet in 82 of 96, made strong magnets' net moments 14% too large on average, and gave moments to 13 of 22 that have no magnetic order. Its competing phases and elements may have used any of our builds. Put on one zero, their energies agreed within 0.13 meV per atom in nine of ten, but about one magnetic run in fifty ended in another state."}, "notes": ["The moments are spins alone, and a site's is that within a sphere whose radius is about 0.4 of its atom's shortest bond.", "The values with spin–orbit coupling rest on a further run, with no atom moved and the spins started along c. All the others leave it out.", "r²SCAN puts the magnetic metals Cr, Fe and Co too low in energy beside many of their compounds, so one that has been made can seem unstable, most of all where that element is among its competing phases.", "Plain r²SCAN's moments in the antiferromagnetic metals that we tested were about right where the measured ones are large, but 1 to 2 μB too high where those are about 2 μB or less. Plain r²SCAN also gives moments, small or large, to many metals that have no magnetic order."], "caution": "Some of these results are doubtful; see the notes after them.", "values": {"magnetic_order": "antiferromagnetic", "kind_of_order_is_decided_in_this_method": true, "net_moment_μB_per_formula_unit": 0.0, "site_moments_μB": {"Ti": [0.46, -0.46], "Fe": [1.84, -1.84]}, "with_spin_orbit": {"sizes_of_spin_moments_μB": {"Ti": 0.46, "Fe": 1.84}}, "without_it_on_the_same_k_points": {"sizes_of_spin_moments_μB": {"Ti": 0.46, "Fe": 1.84}}, "list_of_orders": [{"order": "the ground state's order (spins opposed in none of the Fe–Fe pairs at 4.18 Å and 1/3 at 5.91 Å)", "energy_meV_per_magnetic_atom": -6.5}, {"order": "parallel spins", "energy_meV_per_magnetic_atom": 0}, {"order": "spins opposed in none of the Fe–Fe pairs at 4.18 Å and 1/6 at 5.91 Å", "energy_meV_per_magnetic_atom": 2.0}, {"order": "spins opposed in all of the Fe–Fe pairs at 4.18 Å and none at 5.91 Å", "energy_meV_per_magnetic_atom": 11.3}]}, "structure": {"cell": {"a": 4.178, "c": 5.93}, "sites": [["Ti", "2g", 0, 0.5, 0.2562], ["Fe", "1a", 0, 0, 0], ["Co", "1c", 0.5, 0.5, 0.5], ["Sb", "2g", 0, 0.5, 0.7517]], "relaxed_in": "r²SCAN", "starting_structure": "a calculated one from the Open Quantum Materials Database"}, "ground_state": {"method": "r²SCAN", "program": "dft", "energy_above_hull_meV_per_atom": 28}, "notes_on_the_results": {"notes": ["By their coarse meshes of k-points, the list's energies can be several meV off.", "Spins are parallel out to 5.91 Å, and opposed in all of the Fe–Fe pairs at 5.93 Å and in all at 7.25 Å. The spins form alternating (001) layers, 5.9 Å apart.", "This is the lowest state found from 14 collinear starts. The list's distances and energies, per Fe, are from rougher runs with fewer k-points, on the structure relaxed from parallel spins. With the two compared states relaxed and with the full k-points, this state lies 6.1 meV per Fe below parallel spins. The list leaves out further states, from +19.1 up."]}}